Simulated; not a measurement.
{"formula": "HfSi", "space_group": "Pnma", "property": "pair of antisites", "of": {"defect": "Hf and Si on each other's sites", "charge": 0}, "method": {"name": "r²SCAN supercell, relaxed in a fixed cell", "program": "dft", "known_error": "It wasn't checked against measurement; in seven tests a larger cell changed it by up to 0.34 eV, and may change it by more where the two atoms aren't neighbours or leave their sites."}, "notes": ["Two nearby atoms of unlike elements, from among Hf and Si, were exchanged in a supercell of 48 atoms that repeats every 9.4 Å, and all atoms were relaxed in the fixed cell.", "The values leave out spin–orbit coupling."], "caution": "The crystal's structure or ground state is in some doubt; see the notes after the results.", "structure": {"cell": {"a": 6.868, "b": 3.772, "c": 5.226}, "sites": [["Hf", "4c", 0.1755, 0.25, 0.1257], ["Si", "4c", 0.043, 0.25, 0.6392]], "relaxed_in": "r²SCAN", "starting_structure": "a measured one from the Crystallography Open Database"}, "values": {"energy_to_exchange_two_nearby_atoms_eV": 5.69}, "ground_state": {"method": "r²SCAN", "program": "dft", "energy_above_hull_meV_per_atom": 0, "magnetic_order": "none"}, "notes_on_the_results": {"notes": ["The cheapest pair is Hf–Si (2.70 Å), whose exchange takes 5.69 eV.", "The mean distance to the atoms that were nearest to each site goes from 2.75 to 2.63 Å with Si on Hf's site (6 Si and 1 Hf, which end at 2.44 to 2.86 Å) and from 2.63 to 2.87 Å with Hf on Si's site (3 Si and 4 Hf, which end at 2.64 to 3.02 Å). The distances that shorten by 0.4 Å or more, to under 3.6 Å, are 2 Hf–Si from 3.38 to 2.69 Å, 1 Hf–Si from 3.67 to 2.87 Å, 1 Hf–Si from 3.62 to 3.02 Å, 2 Hf–Si from 4.26 to 3.35 Å, 2 Hf–Si from 4.30 to 3.53 Å and 1 Si–Si from 4.60 to 3.59 Å. Besides, 1 Si and 1 Hf move by 1.0 Å.", "A learned potential (PET-OMat) gave DFT its first guess, and found no other low minimum by pushing the atoms around this pair, leaving aside any in which it goes back. Further pairs were relaxed only with that potential, which puts Hf–Si (2.83 Å) and Hf–Si (2.88 Å) higher, though it can misrank them.", "The remaining notes are on the crystal's structure and ground state.", "Learned potentials relaxed some other structures of this formula and put them higher, and DFT didn't calculate them, so one may still be lower."]}, "run_times": {"this_property": ["The learned potential PET-OMat, relaxations of a supercell with an antisite pair (48 atoms, 3 defect positions): 36 s on 16 vCPUs (AMD EPYC).", "r²SCAN relaxation in a fixed cell, 2 runs (48 atoms, 24 k-points): 53 s (4 steps) and 72 s (6 steps) on 16 vCPUs (AMD EPYC).", "r²SCAN single point, 2 runs: 1.8 min (8 atoms, 1,080 k-points) and 5.2 min (48 atoms, 180 k-points) on 16 vCPUs (AMD EPYC).", "r²SCAN single point (8 atoms, 144 k-points): 7 s on 4 vCPUs (AMD EPYC).", "Together these used 2.6 vCPU-hours.", "Its runs, timed or not, include those on the perfect crystal."]}}